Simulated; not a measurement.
{"formula": "BaMg(CO3)2", "space_group": "R-3m", "property": "point defect", "of": {"defect": "Ba vacancy"}, "method": {"name": "r²SCAN supercell at one k-point, searched from several starting structures in PBEsol, corrected for its size, and set against HSE06's band edges", "program": "VASP 6.6.1, with our DFT code for the band edges and the permittivity, and pydefect 0.10.1 for the correction", "known_error": "This sort of defect wasn't checked systematically, but donors' levels deeper than 0.1 eV were 0.4 eV from measured ones on average, and anion vacancies' 0.6 eV; formation energies were 0.5 eV off for Schottky and Frenkel pairs, nearly all in halides, and a like calculation of neutral oxygen vacancies was 0.8 eV off."}, "notes": ["Charges from +2 to −2 were calculated, in a supercell of 60 atoms whose images lie 9.5 Å apart. There, at one mean-value k-point, away from Γ, VASP relaxed 15 defect structures with PBEsol, and then, with r²SCAN, the best at each charge that the defect held. A relaxation stops, often at its first step in the second functional, once it is predicted to gain under 4 meV more in the first or 8 meV in the second, and that gain is counted. One that runs out of steps may have up to 50 meV left. The size correction (after Kumagai and Oba) uses a static permittivity of 6.8 to 9.2 by axis.", "Only the nearest neighbours are listed, so longer bonds may be left out.", "The remaining notes are on the crystal's structure and ground state.", "The gap in r²SCAN is typically 20 to 30% too narrow, by our tests."], "caution": "Some of these results are doubtful; see the notes after them.", "structure": {"cell": {"a": 5.034, "c": 16.578}, "sites": [["Ba", "3a", 0, 0, 0], ["Mg", "3b", 0, 0, 0.5], ["C", "6c", 0, 0, 0.2404], ["O", "18h", 0.1471, 0.8529, 0.2426]], "relaxed_in": "r²SCAN", "starting_structure": "a calculated one from the Materials Project"}, "values": {"stable_charges": null, "transition_levels": null, "formation_energy_with_fermi_level_at_valence_band_top_eV": null, "formation_energy_with_fermi_level_in_mid_gap_eV": null}, "ground_state": {"method": "r²SCAN", "program": "our DFT code", "energy_above_hull_meV_per_atom": 2, "magnetic_order": "none"}, "notes_on_the_results": {"notes": ["The band edges are HSE06's, by our DFT code, 6.0 eV apart. Aligned by the mean electrostatic potential, HSE06's valence-band top lies 0.90 eV below r²SCAN's, and its conduction-band bottom 0.45 eV above r²SCAN's, whose gap is 4.69 eV with the supercell's settings. Unless it is said below, a deep level stays put while those edges move, so its depth changes by that edge's shift.", "The defect's levels aren't settled, since at a charge of −2 the whole cell rearranged. Started from the same rearrangement, the perfect supercell falls by 0.12 eV in PBEsol, so at the search's rough settings the crystal itself isn't stable.", "The study goes on without counting those runs of the defect, so none of the numbers below is settled. That leaves no calculated state at a charge of −2, though one there may be stable. It may lie far lower, so any formation energy below may be far too high, and any charge beyond those that were calculated is a guess. The states that are counted give no level in the gap.", "At a charge of 0, one O atom nearby moves 1.7 Å towards the site, and then has 1 C at 1.41 Å and 1 O at 1.47 Å.", "Formation energy, not settled: 4.55 eV with the Fermi level in mid-gap (4.55 eV at the valence-band top and 4.55 eV at the conduction-band bottom), under the conditions of growth that favour the defect most, with a chemical potential, counted from the element at 0 K, of −7.06 eV for Ba, in equilibrium with O₂ gas at 1000 K and 1 bar, solid BaCO₃ from the Materials Project and solid CO₂ from the Materials Project. Under the conditions that favour it least, it costs 2.47 eV more. These energies put the crystal 2 meV per atom above its competing phases of other formulas, which is within the functional's error, so it is taken as level with them, which narrows the chemical potentials' range or fixes them.", "At a charge of −2 at least one starting structure didn't settle, or rearranged the whole cell, and is left out. At a charge of 0 or above, the vacancy's holes can bond the anions around it in many ways. So further starting structures brought those anions together, or moved one towards the empty site. The most promising new structures, if any, were also relaxed in r²SCAN, and count where it finds them clearly lower. A still lower one isn't ruled out.", "These further numbers aren't settled. A state at a charge of −2 isn't counted, since the whole cell rearranged. If it is counted, then by r²SCAN's own states, at 0 and −2, (0/−2) lies 0.40 eV above the valence-band top. A rearranged cell's energy may include the 0.12 eV that the perfect supercell gains too. The formation energy in mid-gap is then −0.69 eV, under the conditions of growth that favour the defect most.", "Another form of this crystal is 1 meV per atom lower, so this one may be unstable to a distortion that this supercell can't hold."]}, "run_times": {"this_property": ["Our DFT code, r²SCAN single point (10 atoms, 108 k-points): 4 s on 4 vCPUs (AMD EPYC).", "Our DFT code, HSE06 single point (10 atoms, 50 k-points): 10 s on 16 vCPUs (AMD EPYC).", "Our DFT code, r²SCAN single point with band energies (10 atoms, 196 k-points, bands at 4 k-points): 7 s on 4 vCPUs (AMD EPYC).", "Our DFT code, r²SCAN DFPT Γ-point phonons, permittivity and Born charges with their ground state (10 atoms, 108 k-points, further k-points of its own for the field's response): 13 s on 16 vCPUs (AMD EPYC).", "pydefect, finite-size charge corrections, 11 runs: 1 to 3 s each on 4 vCPUs, summing to 23 s.", "Its runs, timed or not, include those on the perfect crystal, and any on an element, but not those behind its hull of competing phases."]}}